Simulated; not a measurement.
{"formula": "MoCoNi2", "space_group": "I-4m2", "property": "orbital make-up of the electronic states", "method": {"name": "r²SCAN, with Löwdin's projections of the states", "program": "our DFT code", "known_error": "In our tests on 61 crystals, our DFT code and VASP agreed within 0.05 eV on a centre and 1 point on a share nine times in ten, but another choice of orbitals often changes a share by 10 to 60% of itself, and typically moves a centre by 0.1 eV, or by 0.3 for an early metal's d and 0.7 for a metal's p."}, "notes": ["Our DFT code projects the states on free atoms' orbitals, made orthogonal by Löwdin's method, and our own script averages over energy, so counts and shares are approximate.", "A shell's centre is the mean energy of the middle 80% of its filled states, over all its element's atoms, and its marks are the means around their 10% and 90% points. Its count includes its share of the bonds, so a formally empty shell has one too.", "Energies are from the Fermi level, and states are counted down to −12 eV, or −17 for Mo 4d. A shell may have gaps between its marks, so its centre is a mean and needn't be a level. Weight in a distant band can pull a mark far out, and the centre too.", "Densities of states are of both spins, and are converged to about 5%, except beside narrow peaks and in dips. Those at the Fermi level are averaged over about 0.1 eV, so beside a steep edge they take in its tail.", "The rest of the states lies in shells that aren't named, such as most elements' outer s, or in no orbital, as between the atoms. Most metals' empty p shells aren't projected on, so their neighbours' counts and shares take in part of that weight.", "The remaining notes are on the crystal's structure and ground state.", "r²SCAN puts the magnetic metals Cr, Fe and Co too low in energy beside many of their compounds, so one that has been made can seem unstable, most of all where that element is among its competing phases.", "r²SCAN can give a metal moments that are too large, or that the real one lacks, and can choose the wrong order."], "structure": {"cell": {"a": 3.605, "c": 7.152}, "sites": [["Mo", "2a", 0, 0, 0], ["Co", "2c", 0, 0.5, 0.25], ["Ni", "2b", 0, 0, 0.5], ["Ni", "2d", 0, 0.5, 0.75]], "relaxed_in": "r²SCAN", "starting_structure": "a calculated one from the Alexandria database"}, "values": {"filled_shells": {"Mo 4d": {"electrons_per_atom": 5.4, "centre_eV": -3.31, "lower_mark_eV": -5.3, "upper_mark_eV": -0.8}, "Co 3d": {"electrons_per_atom": 7.8, "centre_eV": -2.42, "lower_mark_eV": -4.4, "upper_mark_eV": -0.7}, "Ni 3d": {"electrons_per_atom": 8.8, "centre_eV": -2.29, "lower_mark_eV": -4.2, "upper_mark_eV": -0.8}}, "states_at_the_fermi_level_per_eV_per_atom": 0.66, "mean_states_per_eV_per_atom_in_ranges_from_the_fermi_level": {"−1.5 to 0 eV": 1.41, "−0.3 to 0 eV": 0.79, "0 to 0.3 eV": 0.58, "0 to 1.5 eV": 0.93}, "shares_at_the_fermi_level_percent": {"Ni 3d": 38, "Mo 4d": 32, "Co 3d": 19, "the rest": 11}, "states_at_the_fermi_level_per_eV_per_atom_of_its_element": {"Mo 4d": 0.84, "Co 3d": 0.51, "Ni 3d": 0.5}}, "ground_state": {"method": "r²SCAN", "program": "our DFT code", "energy_above_hull_meV_per_atom": 71, "magnetic_order": "antiferromagnetic"}, "notes_on_the_results": {"notes": ["Within 1.5 eV of the Fermi level the density of states, per eV and atom and averaged over about 0.1 eV, is highest (2.48) at the lower end of that range. Within 1.5 eV of the Fermi level it is lowest (0.51) at +0.30 eV."]}, "run_times": {"this_property": ["Our DFT code, r²SCAN single point with density of states (8 atoms, 500 k-points, 2,916-point k-mesh for the density of states, spin-polarised): 75 s on 16 vCPUs (AMD EPYC)."]}}